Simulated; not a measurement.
{"formula": "Zr5Pb3O", "space_group": "P6_3/mcm", "property": "orbital make-up of the electronic states", "method": {"name": "r²SCAN, with Löwdin's projections of the states", "program": "our DFT code", "known_error": "In our tests on 61 crystals, our DFT code and VASP agreed within 0.05 eV on a centre and 1 point on a share nine times in ten, but another choice of orbitals often changes a share by 10 to 60% of itself, and typically moves a centre by 0.1 eV, or by 0.3 for an early metal's d and 0.7 for a metal's p."}, "notes": ["Our DFT code projects the states on free atoms' orbitals, made orthogonal by Löwdin's method, and our own script averages over energy, so counts and shares are approximate.", "A shell's centre is the mean energy of the middle 80% of its filled states, over all its element's atoms, and its marks are the means around their 10% and 90% points. Its count includes its share of the bonds, so a formally empty shell has one too.", "What a shell has below the lowest energy that is counted, as in the 2s bands of N, O and F, is left out, so its count can be short.", "Energies are from the Fermi level, and states are counted down to −12 eV, or −17 for Pb 6s. A shell may have gaps between its marks, so its centre is a mean and needn't be a level. Weight in a distant band can pull a mark far out, and the centre too.", "Densities of states are of both spins, and are converged to about 5%, except beside narrow peaks and in dips. Those at the Fermi level are averaged over about 0.1 eV, so beside a steep edge they take in its tail.", "The rest of the states lies in shells that aren't named, such as most elements' outer s, or in no orbital, as between the atoms. Most metals' empty p shells aren't projected on, so their neighbours' counts and shares take in part of that weight.", "These states are calculated without spin–orbit coupling, which would split Pb 6p."], "values": {"filled_shells": {"Zr 4d": {"electrons_per_atom": 3.0, "centre_eV": -2.01, "lower_mark_eV": -6.2, "upper_mark_eV": -0.3}, "Pb 6s": {"electrons_per_atom": 1.4, "centre_eV": -9.53, "lower_mark_eV": -10.6, "upper_mark_eV": -7.0}, "Pb 6p": {"electrons_per_atom": 2.9, "centre_eV": -2.89, "lower_mark_eV": -4.9, "upper_mark_eV": -1.4}, "O 2p": {"electrons_per_atom": 4.9, "centre_eV": -6.41, "lower_mark_eV": -7.1, "upper_mark_eV": -4.8}}, "states_at_the_fermi_level_per_eV_per_atom": 0.6, "mean_states_per_eV_per_atom_in_ranges_from_the_fermi_level": {"−1.5 to 0 eV": 0.58, "−0.3 to 0 eV": 0.53, "0 to 0.3 eV": 0.5, "0 to 1.5 eV": 0.61}, "shares_at_the_fermi_level_percent": {"Zr 4d": 88, "Pb 6p": 6, "O 2p": 2, "the rest": 4}, "states_at_the_fermi_level_per_eV_per_atom_of_its_element": {"Zr 4d": 0.96, "Pb 6s": 0.009, "Pb 6p": 0.1, "O 2p": 0.11}}, "structure": {"cell": {"a": 8.554, "c": 5.826}, "sites": [["Zr", "4d", "1/3", "2/3", 0], ["Zr", "6g", 0.2262, 0, 0.25], ["Pb", "6g", 0.5989, 0, 0.25], ["O", "2b", 0, 0, 0]], "relaxed_in": "r²SCAN", "starting_structure": "a calculated one from the Open Quantum Materials Database"}, "ground_state": {"method": "r²SCAN", "program": "our DFT code", "energy_above_hull_meV_per_atom": 39, "magnetic_order": "none"}, "notes_on_the_results": {"notes": ["Within 1.5 eV of the Fermi level the density of states, per eV and atom and averaged over about 0.1 eV, is highest (1.23) at +1.45 eV. Within 1.5 eV of the Fermi level it is lowest (0.38) at +0.40 eV."]}, "run_times": {"this_property": ["Our DFT code, r²SCAN single point with density of states (18 atoms, 150 k-points, 891-point k-mesh for the density of states): 29 s on 16 vCPUs (AMD EPYC)."]}}